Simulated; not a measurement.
{"material": "amorphous In₆₂Mg₁₆Zn₁₄Sn₈ oxide", "family": "amorphous oxide semiconductors", "design": {"base": "In", "second": "Mg", "second_percent": 16, "third": "Sn", "third_percent": 8, "fourth": "Zn", "fourth_percent": 14}, "nominal_atomic_percent": {"In": 25.94, "Mg": 6.69, "O": 58.16, "Sn": 3.35, "Zn": 5.86}, "method": "One cell of this glass, which learned potentials quenched from the melt and DFT then relaxed. One cell's values scatter about the glass's. Springs kept the hot anions from pairing. So fast a quench leaves more disorder than a real glass has, and the composition may really crystallise or unmix. VASP then calculated the cells in r²SCAN+rVV10 at one k-point, without spin. A cell counts as relaxed if no force is over 0.15 eV/Å. A learned potential proposes how the ions follow a strain or a field, and directions in which it slides are pinned. That can leave one cell's modulus a fifth too high. The moduli are Voigt's averages, an upper bound. Neighbours are counted within 1.32 times the cation's usual distance to its three nearest anions, and their means are over the cations. The mean bond length averages each kind of bond's median. The formation energy is from the elements' crystals and molecules, whose runs had their own cutoff and k-meshes, with no correction. The electrons' responses are plain r²SCAN's. ε∞ is from our DFT code, by perturbation theory on a 3×3×3 mesh, with the cells as VASP had relaxed them. The ions' part of κ is VASP's, with Born charges from a finite field at one k-point. The spectrum is VASP's, of independent electrons on a 3×3×3 mesh, with the empty bands raised by HSE06's shift. Tauc's line is fitted where α is 30,000 to 200,000 per cm, and no gap is given where it ends well below the cells' lowest transitions. The index is at 633 nm, from our DFT code's ε∞, with that spectrum's dispersion.", "check_against_measurements": {"summary": "Against measurements on dense films and bulk glasses of oxides and oxynitrides, this method's mean error, and its root-mean-square error in a change, were: density 1% low and 5% (45 cases); Young's modulus 18% low and 21% (29 cases); index 1% high and 3% (34 cases); dielectric constant κ 3% low and 37% (76 cases); Tauc gap 13% low and 23% (31 cases, and 1 with no value). Over amorphous materials of all sorts, they were 1% high and 2% for 50 bond lengths, and 1% high and 13% for 53 coordination numbers. No formation energy or thermal conductivity was compared. Those cases had ε∞ from VASP's finite field at one k-point, so the index and κ with our DFT code's ε∞ haven't been compared with measurements.", "properties": {"density": {"bar": "met", "least_change_taken_as_resolved": "12%"}, "Young's modulus": {"bar": "missed, with an error in a change of 21% (23% among films), against a bar of 11% and 64% for predicting no change", "least_change_taken_as_resolved": "26%"}, "refractive index": {"bar": "missed, with an error in a change of 4.1% among films, against a bar of 3.5% and 19% for predicting no change", "least_change_taken_as_resolved": "7%"}, "dielectric constant κ": {"bar": "missed, with an error in a change of 37% (45% among films), against a bar of 15% and 90% for predicting no change", "least_change_taken_as_resolved": "57%"}, "mean bond length": {"bar": "missed, with an error in a change of 2.7% among films, against a bar of 2% and 22% for predicting no change", "least_change_taken_as_resolved": "4%"}, "mean coordination number": {"bar": "missed, with an error in a change of 13% (15% among films), against a bar of 10% and 69% for predicting no change", "least_change_taken_as_resolved": "17%"}}}, "atoms_in_the_cell": {"In": 26, "Mg": 7, "O": 58, "Sn": 3, "Zn": 6}, "density_g_per_cm3": 6.209, "youngs_modulus_gpa": 114.537, "mean_coordination": 5.262, "mean_bond_length_angstrom": 2.119, "formation_energy_ev_per_atom": -1.91, "static_dielectric_constant": 13.249, "refractive_index": 2.114, "bulk_modulus_gpa": 102.883, "shear_modulus_gpa": 43.568, "electronic_dielectric_constant": 4.221, "hse06_gap_between_levels_at_gamma_ev": 2.308, "failures": [], "structure_from_the_learned_potential": {"cubic_cell_side_angstrom": 10.905, "positions_angstrom": {"In": [[7.832, 8.704, 4.422], [2.901, 3.979, 2.402], [8.208, 2.633, 5.063], [6.01, 3.144, 7.297], [3.978, 4.582, 10.076], [1.87, 9.377, 3.424], [9.818, 3.164, 2.148], [2.665, 6.348, 4.574], [0.741, 6.216, 1.825], [9.359, 0.996, 9.72], [10.025, 8.051, 6.711], [0.014, 1.294, 7.02], [0.229, 9.26, 9.516], [0.804, 3.425, 10.182], [4.173, 8.113, 9.231], [7.512, 0.479, 1.641], [5.782, 10.811, 6.969], [1.184, 0.766, 1.24], [4.857, 1.322, 4.293], [9.792, 6.222, 10.15], [9.639, 8.629, 1.513], [7.442, 6.121, 1.67], [7.753, 8.987, 9.697], [4.111, 6.914, 1.656], [2.357, 9.856, 6.549], [10.048, 0.129, 3.887]], "Mg": [[7.2, 3.531, 0.086], [1.669, 1.738, 4.407], [4.684, 8.708, 4.821], [1.442, 6.332, 7.895], [6.102, 0.706, 9.862], [6.616, 6.004, 9.571], [4.134, 5.493, 7.115]], "O": [[2.242, 5.422, 6.372], [1.081, 2.808, 5.934], [6.434, 10.001, 0.363], [6.36, 9.193, 5.759], [4.344, 3.685, 6.245], [4.91, 6.78, 5.819], [0.209, 7.66, 0.191], [4.221, 5.499, 3.308], [4.883, 8.619, 2.838], [7.245, 4.523, 4.95], [5.463, 4.818, 8.527], [10.426, 2.519, 8.68], [9.357, 10.02, 10.774], [4.295, 0.501, 10.705], [3.318, 2.428, 3.668], [7.158, 6.822, 3.591], [2.109, 0.88, 7.402], [2.73, 8.372, 5.101], [8.319, 9.772, 2.727], [0.122, 5.161, 8.816], [5.695, 6.128, 0.437], [10.502, 6.162, 5.73], [5.02, 1.473, 8.307], [2.364, 2.567, 0.873], [7.62, 1.642, 10.728], [8.514, 1.624, 3.04], [9.728, 4.017, 4.171], [9.69, 6.75, 2.731], [8.177, 4.856, 9.747], [1.239, 10.779, 4.932], [0.383, 1.775, 2.981], [7.154, 10.609, 8.54], [8.146, 7.145, 6.019], [2.9, 10.709, 2.198], [5.474, 0.82, 2.313], [2.65, 3.037, 9.062], [10.74, 4.693, 0.73], [4.178, 10.638, 5.449], [5.258, 3.3, 0.18], [9.769, 9.17, 5.002], [6.212, 7.73, 8.74], [3.862, 9.854, 8.17], [3.244, 6.324, 8.801], [6.384, 1.562, 5.632], [9.482, 1.123, 5.592], [3.771, 8.494, 0.27], [10.492, 1.955, 0.391], [10.206, 10.646, 8.218], [9.414, 7.896, 8.732], [7.984, 4.164, 1.722], [1.564, 10.866, 10.163], [8.05, 3.125, 7.211], [1.103, 8.352, 7.691], [0.185, 9.961, 2.291], [1.403, 4.943, 3.487], [2.804, 5.382, 0.79], [8.254, 7.419, 0.264], [2.177, 7.443, 2.683]], "Sn": [[4.61, 9.98, 1.357], [8.84, 5.813, 4.552], [3.121, 0.85, 9.11]], "Zn": [[9.283, 4.069, 8.269], [5.72, 5.511, 4.513], [4.269, 1.986, 1.091], [6.451, 7.482, 6.827], [0.511, 4.494, 5.259], [2.659, 3.159, 6.963]]}}, "structure_relaxed_by_dft": {"cubic_cell_side_angstrom": 10.892, "positions_angstrom": {"In": [[7.822, 8.694, 4.417], [2.878, 3.979, 2.389], [8.201, 2.628, 5.06], [6.011, 3.139, 7.283], [3.972, 4.577, 10.07], [1.864, 9.366, 3.423], [9.801, 3.16, 2.145], [2.659, 6.335, 4.585], [0.732, 6.21, 1.833], [9.335, 0.991, 9.689], [10.022, 8.047, 6.708], [0.03, 1.287, 7.007], [0.236, 9.253, 9.511], [0.798, 3.412, 10.175], [4.162, 8.102, 9.219], [7.506, 0.482, 1.634], [5.782, 10.795, 6.964], [1.177, 0.767, 1.236], [4.857, 1.332, 4.293], [9.78, 6.215, 10.146], [9.626, 8.621, 1.519], [7.397, 6.119, 1.658], [7.744, 8.97, 9.687], [4.082, 6.911, 1.648], [2.361, 9.848, 6.544], [10.033, 0.13, 3.883]], "Mg": [[7.19, 3.526, 0.088], [1.676, 1.737, 4.392], [4.675, 8.702, 4.808], [1.446, 6.316, 7.898], [6.098, 0.693, 9.85], [6.604, 5.993, 9.544], [4.135, 5.482, 7.108]], "O": [[2.243, 5.392, 6.383], [1.087, 2.799, 5.917], [6.426, 9.982, 0.355], [6.35, 9.181, 5.748], [4.352, 3.679, 6.212], [4.888, 6.771, 5.804], [0.215, 7.651, 0.195], [4.208, 5.488, 3.293], [4.88, 8.603, 2.829], [7.234, 4.521, 4.979], [5.457, 4.805, 8.51], [10.429, 2.506, 8.665], [9.348, 10.01, 10.762], [4.294, 0.508, 10.698], [3.321, 2.417, 3.627], [7.149, 6.808, 3.588], [2.117, 0.881, 7.396], [2.725, 8.359, 5.104], [8.301, 9.767, 2.727], [0.116, 5.153, 8.804], [5.663, 6.135, 0.412], [10.509, 6.171, 5.708], [5.025, 1.476, 8.302], [2.352, 2.571, 0.853], [7.604, 1.643, 10.711], [8.498, 1.628, 3.04], [9.709, 4.012, 4.167], [9.688, 6.753, 2.741], [8.167, 4.853, 9.741], [1.236, 10.773, 4.93], [0.385, 1.782, 2.976], [7.171, 10.603, 8.53], [8.144, 7.137, 6.024], [2.894, 10.693, 2.191], [5.478, 0.805, 2.323], [2.651, 3.047, 9.043], [10.722, 4.686, 0.732], [4.173, 10.631, 5.442], [5.247, 3.315, 0.213], [9.769, 9.15, 4.985], [6.206, 7.723, 8.726], [3.877, 9.846, 8.16], [3.244, 6.307, 8.793], [6.388, 1.554, 5.628], [9.475, 1.122, 5.591], [3.757, 8.491, 0.268], [10.461, 1.944, 0.389], [10.203, 10.617, 8.195], [9.405, 7.88, 8.725], [7.962, 4.168, 1.73], [1.571, 10.853, 10.149], [8.055, 3.112, 7.213], [1.117, 8.336, 7.693], [0.183, 9.953, 2.287], [1.394, 4.937, 3.489], [2.781, 5.384, 0.781], [8.243, 7.416, 0.276], [2.169, 7.437, 2.683]], "Sn": [[4.605, 9.972, 1.353], [8.83, 5.81, 4.546], [3.124, 0.865, 9.104]], "Zn": [[9.294, 4.072, 8.249], [5.705, 5.483, 4.499], [4.269, 1.983, 1.121], [6.437, 7.465, 6.814], [0.5, 4.483, 5.265], [2.656, 3.176, 6.953]]}}, "run_times": ["r²SCAN response to a field in our DFT code, 4 runs (100 to 101 atoms): 26 to 30 s each on one H100."]}